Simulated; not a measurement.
{"formula": "Sr6BiFe(BO3)6", "space_group": "R-3", "property": "electric field gradients and quadrupole couplings", "method": {"name": "r²SCAN+U (U = 2.5 eV on Fe)", "program": "dft", "known_error": "In our tests on 74 crystals, none a known magnet or with a U, 83 quadrupole couplings lay typically 10% from the measured ones, but small ones can be far off, and in four salts with nearly degenerate d orbitals Fe's Mössbauer splittings were mostly 1.6 to 3 times too large."}, "notes": ["The gradients are for atoms at rest. Vzz is the tensor's principal value of largest size. A coupling is the size of eQVzz/h, for the isotope's tabulated quadrupole moment Q (Stone, IAEA, INDC(NDS)-0833, 2021, and for Bi arXiv:2503.19488). A site's number counts its element's sites in the structure's order. The gradients are calculated with harder PAW data than usual, which can change the gradients at elements other than Bi by about a tenth.", "Spin–orbit coupling is left out, which can move the gradients at and beside Bi. In our tests it moved some heavy elements' by next to nothing, and Bi's in Bi₂Se₃ by over half.", "The gradients are those of the magnetic state, whose order, uneven filling of the orbitals or slight distortion can give a site a gradient or an asymmetry that the structure's symmetry forbids. Where it makes a site's atoms differ, the largest is given. An NQR line leaves out the hyperfine field of that order, which would split it.", "The remaining notes are on the crystal's structure and ground state.", "In our tests on oxides, the gap in r²SCAN with a U missed measured ones by 0.5 eV on average, and was about as often too wide as too narrow.", "r²SCAN+U can choose the wrong magnetic order, or give one to a crystal that really has none."], "caution": "Some of these results are doubtful; see the notes after them.", "structure": {"cell": {"a": 12.272, "c": 9.236}, "sites": [["Sr", "18f", 0.0429, 0.4706, 0.3055], ["Bi", "3a", 0, 0, 0], ["Fe", "3b", 0, 0, 0.5], ["B", "18f", 0.0572, 0.1951, 0.2435], ["O", "18f", 0.004, 0.2613, 0.1916], ["O", "18f", 0.035, 0.8678, 0.1559], ["O", "18f", 0.0433, 0.1588, 0.3876]], "relaxed_in": "r²SCAN+U (U = 2.5 eV on Fe)", "starting_structure": "a calculated one from the Materials Cloud three-dimensional crystals database, as copied in the data set Massive Atomic Diversity"}, "values": {"sites": {"Sr": {"Vzz_1e21_V_per_m2": -5.65, "asymmetry": 0.79, "isotope": "87Sr", "quadrupole_coupling_size_MHz": 41.6, "highest_NQR_line_MHz": 6.58}, "Bi": {"Vzz_1e21_V_per_m2": -7.24, "asymmetry": 0.0, "Vzz_axis": "along c", "isotope": "209Bi", "quadrupole_coupling_size_MHz": 73.9, "highest_NQR_line_MHz": 12.3}, "Fe": {"Vzz_1e21_V_per_m2": 1.35, "asymmetry": 0.0}, "B": {"Vzz_1e21_V_per_m2": 3.1, "asymmetry": 0.21, "isotope": "11B", "quadrupole_coupling_size_MHz": 3.04, "highest_NQR_line_MHz": 1.53}, "O1": {"Vzz_1e21_V_per_m2": -5.92, "asymmetry": 0.39, "isotope": "17O", "quadrupole_coupling_size_MHz": 3.66, "highest_NQR_line_MHz": 1.07}, "O2": {"Vzz_1e21_V_per_m2": -7.04, "asymmetry": 0.56, "isotope": "17O", "quadrupole_coupling_size_MHz": 4.36, "highest_NQR_line_MHz": 1.24}, "O3": {"Vzz_1e21_V_per_m2": -5.97, "asymmetry": 0.94, "isotope": "17O", "quadrupole_coupling_size_MHz": 3.7, "highest_NQR_line_MHz": 0.988}}}, "ground_state": {"method": "r²SCAN+U", "program": "dft", "energy_above_hull_meV_per_atom": 0, "magnetic_order": "ferromagnetic", "kind_of_order_is_decided_in_this_method": false}, "notes_on_the_results": {"notes": ["By Löwdin's projections, Bi's p orbital along the axis of Vzz holds 0.48 electrons, and the two across it 0.47 each on average. These counts move charge from anions to cations, so they compare only between sites with like neighbours, and to about 0.03 electron. In our tests an imbalance of under 0.2 electron followed the gradient poorly.", "Where the asymmetry is near 1, Vzz's sign and axis say little.", "The remaining notes are on the crystal's structure and ground state.", "The magnetic order is undecided, since the lowest states are too close to rank with confidence. The spins lie 7.7 Å or more apart and hardly couple, so they would be paramagnetic at all but the lowest temperatures."]}, "run_times": {"this_property": ["r²SCAN+U single point with electric field gradients (32 atoms, 100 k-points, spin-polarised, 800 eV cutoff): 38 s on 16 vCPUs (AMD EPYC).", "r²SCAN+U single point (32 atoms, 100 k-points, spin-polarised): 19 s on 16 vCPUs (AMD EPYC).", "Together these used 15 vCPU-minutes."]}}